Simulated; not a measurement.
{"formula": "BeO", "space_group": "P6_3mc", "property": "electronic permittivity and Born charges", "method": {"name": "HSE06 perturbation theory, with the ions held, on the structure from r²SCAN", "program": "dft", "known_error": "In our tests of HSE06 on 19 crystals without moments, the electronic permittivity was typically 2% from the measured one, and at worst 35% too low."}, "notes": ["The indices and the reflectance, at normal incidence, hold well below the gap and above the vibrations, and the polarisability is by Clausius and Mossotti's relation. A single permittivity is a mean over directions, and the single index and the reflectance follow from the mean electronic permittivity. The principal indices are listed lowest first, and the birefringence is their spread.", "Tensors have x along a and y in the plane of a and b, and a Born tensor is that of the atom at its site's listed position, with a row for each direction of the field.", "The structure's stability wasn't tested in HSE06.", "The remaining notes are on the crystal's structure and ground state.", "The gap in r²SCAN is typically 20 to 30% too narrow, by our tests."], "structure": {"cell": {"a": 2.69, "c": 4.37}, "sites": [["Be", "2b", "1/3", "2/3", 0], ["O", "2b", "1/3", "2/3", 0.3777]], "relaxed_in": "r²SCAN", "starting_structure": "a measured one from the Crystallography Open Database"}, "values": {"electronic_permittivity": 2.94, "refractive_index": 1.71, "principal_refractive_indices": [1.708, 1.708, 1.724], "birefringence": 0.016, "reflectance_below_the_gap": 0.069, "electronic_polarisability_Å3_per_formula_unit": 1.28, "electronic_permittivity_tensor": [[2.92, 0, 0], [0, 2.92, 0], [0, 0, 2.97]], "born_charges_e": [{"site": "Be", "mean": 1.83, "tensor": [[1.81, 0, 0], [0, 1.81, 0], [0, 0, 1.87]]}, {"site": "O", "mean": -1.83, "tensor": [[-1.81, 0, 0], [0, -1.81, 0], [0, 0, -1.87]]}]}, "measured": ["Measured: electronic permittivity 2.9 (from n squared).", "Measured: electronic permittivity 2.95 (wurtzite).", "Measured: refractive index 1.719 (hexagonal, 293 K).", "Measured: refractive index 1.724 (at 589 nm).", "Measured: refractive index 1.73.", "Measured: size of the birefringence 0.015 (bromellite, at 589 nm).", "Measured: size of the birefringence 0.014 (single crystal)."], "ground_state": {"method": "r²SCAN", "program": "dft", "energy_above_hull_meV_per_atom": 0, "magnetic_order": "none"}, "run_times": {"this_property": ["HSE06 single point (4 atoms, 144 k-points): 3 s on 16 vCPUs (Intel Xeon).", "HSE06 DFPT permittivity and Born charges with their ground state (4 atoms, 144 k-points, 144-point k-mesh for the field's response in a reduced basis, 75-point k-mesh for the exact exchange in that response): 57 s on 16 vCPUs (Intel Xeon).", "Together these used 16 vCPU-minutes."]}}